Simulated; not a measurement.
{"material": "amorphous Sb₂₄As₂₁Ge₁₆Se₃₉", "family": "selector and phase-change alloys", "design": {"base": "Se", "second": "As", "second_percent": 21, "third": "Ge", "third_percent": 16, "fourth": "Sb", "fourth_percent": 24}, "nominal_atomic_percent": {"As": 21.0, "Ge": 16.0, "Sb": 24.0, "Se": 39.0}, "method": "One cell of this glass, which learned potentials quenched from the melt and DFT then relaxed. One cell's values scatter about the glass's. The melts were cooled under a load, which was chosen to bring six trial glasses near their measured densities. So fast a quench leaves more disorder than a real glass has, and the composition may really crystallise or unmix. VASP then calculated the cells in r²SCAN+rVV10 at one k-point, without spin. A cell counts as relaxed if no force is over 0.15 eV/Å. A learned potential proposes how the ions follow a strain or a field, and directions in which it slides are pinned. That can leave one cell's modulus a fifth too high. The moduli are Voigt's averages, an upper bound. Neighbours are counted within 0.4 Å of the sum of their covalent radii but not across four-membered rings, and their means are over the atoms. The mean bond length averages each kind of bond's median. The formation energy is from the elements' crystals and molecules, whose runs had their own cutoff and k-meshes, with no correction. The electrons' responses are plain r²SCAN's. The spectrum is of independent electrons on a finer mesh, with the empty bands raised by HSE06's shift. Tauc's line is fitted where α is 100,000 to 400,000 per cm. The index is at 1550 nm, from that spectrum alone. The index leaves out the defects' absorption, below the Tauc gap or under 0.25 eV in r²SCAN. A nearly gapless cell's index can be a fifth from the others'.", "check_against_measurements": {"summary": "Against measurements on chalcogenide films and glasses, this method's mean error, and its root-mean-square error in a change, were: density 3% low and 4% (32 cases, and 1 with no value); Young's modulus 14% low and 20% (32 cases); index 7% high and 11% (18 cases); dielectric constant κ 4% high and 24% (8 cases, and 2 with no value); Tauc gap 22% low and 29% (27 cases). Over amorphous materials of all sorts, they were 1% high and 2% for 50 bond lengths, and 1% high and 13% for 53 coordination numbers. Between like materials the Tauc gap did no better than predicting no change. There were too few cases to judge dielectric constant κ. No formation energy or thermal conductivity was compared.", "properties": {"density": {"bar": "met", "least_change_taken_as_resolved": "10%"}, "Young's modulus": {"bar": "missed, with an error in a change of 20%, against a bar of 13% and 44% for predicting no change", "least_change_taken_as_resolved": "22%"}, "refractive index": {"bar": "missed, with an error in a change of 11%, against a bar of 3.5% and 22% for predicting no change", "least_change_taken_as_resolved": "13%"}, "mean bond length": {"bar": "missed, with an error in a change of 2.7% among films, against a bar of 2% and 22% for predicting no change", "least_change_taken_as_resolved": "4%"}, "mean coordination number": {"bar": "missed, with an error in a change of 13% (15% among films), against a bar of 10% and 69% for predicting no change", "least_change_taken_as_resolved": "17%"}}, "failed": {"Tauc gap, between like materials": "an error in a change of 29%, against a bar of 9% and 24% for predicting no change"}}, "atoms_in_the_cell": {"As": 21, "Ge": 16, "Sb": 25, "Se": 40}, "density_g_per_cm3": 4.908, "youngs_modulus_gpa": 21.069, "mean_coordination": 2.843, "mean_bond_length_angstrom": 2.562, "formation_energy_ev_per_atom": -0.062, "static_dielectric_constant": 19.632, "refractive_index": 3.592, "tauc_gap_ev": 0.92, "bulk_modulus_gpa": 16.449, "shear_modulus_gpa": 8.188, "electronic_dielectric_constant": 11.481, "hse06_gap_between_levels_at_gamma_ev": 0.972, "failures": [], "structure_from_the_learned_potential": {"cubic_cell_side_angstrom": 14.294, "positions_angstrom": {"As": [[10.457, 4.707, 9.405], [2.434, 7.474, 5.235], [13.788, 0.174, 1.023], [8.238, 10.367, 2.951], [8.178, 9.068, 10.385], [7.527, 9.303, 12.786], [2.498, 9.01, 3.364], [8.446, 12.778, 2.736], [4.853, 11.479, 10.943], [6.496, 13.598, 1.442], [4.131, 10.411, 0.027], [3.188, 2.507, 8.587], [7.314, 1.835, 9.141], [4.865, 6.447, 8.014], [7.968, 2.988, 2.394], [11.482, 9.708, 12.336], [10.276, 0.513, 0.095], [4.309, 6.209, 4.298], [6.114, 11.323, 13.073], [10.053, 4.298, 1.882], [5.21, 8.049, 11.351]], "Ge": [[7.118, 13.8, 9.802], [4.462, 4.769, 6.215], [12.044, 7.684, 5.921], [10.287, 8.036, 11.03], [1.452, 3.07, 0.592], [12.475, 11.213, 10.666], [12.892, 0.153, 8.338], [7.973, 1.111, 0.701], [2.721, 10.86, 4.903], [4.013, 8.125, 13.485], [10.499, 3.695, 7.147], [8.965, 11.32, 9.775], [1.658, 5.509, 0.904], [9.642, 5.722, 3.855], [5.322, 5.625, 11.402], [5.36, 1.746, 7.66]], "Sb": [[4.172, 4.846, 1.762], [12.84, 3.031, 5.972], [14.165, 10.154, 3.064], [2.587, 11.542, 12.432], [1.737, 6.949, 12.819], [2.054, 13.592, 1.508], [7.264, 14.054, 4.783], [6.409, 7.759, 4.993], [8.358, 3.179, 11.851], [10.057, 6.056, 12.744], [5.562, 9.677, 2.983], [12.193, 3.029, 10.488], [11.393, 0.665, 2.591], [2.275, 0.278, 7.41], [2.875, 4.533, 11.599], [11.981, 6.941, 9.321], [9.354, 1.283, 7.456], [11.247, 11.505, 5.297], [9.587, 10.425, 14.107], [0.837, 5.465, 4.439], [0.567, 11.631, 7.967], [10.254, 7.772, 0.766], [2.854, 8.477, 10.215], [12.966, 8.091, 14.041], [12.723, 12.333, 14.11]], "Se": [[2.995, 13.952, 13.408], [8.624, 12.959, 11.476], [6.847, 1.423, 12.939], [7.441, 12.123, 8.13], [4.728, 13.875, 6.867], [1.762, 13.289, 9.593], [13.324, 13.164, 11.703], [12.019, 3.196, 2.733], [13.264, 9.71, 5.854], [14.184, 9.849, 9.772], [12.156, 0.465, 5.978], [5.316, 6.979, 0.829], [14.054, 1.875, 13.682], [12.711, 5.939, 12.603], [0.589, 10.988, 0.552], [3.594, 3.1, 13.721], [2.438, 3.563, 6.536], [8.929, 10.226, 5.274], [2.772, 10.416, 7.268], [10.416, 8.005, 7.548], [11.686, 11.532, 2.793], [10.531, 2.71, 13.382], [6.258, 4.977, 9.302], [13.885, 2.613, 8.43], [14.226, 6.521, 2.216], [11.302, 7.458, 3.727], [0.832, 12.263, 4.356], [11.117, 11.706, 8.769], [4.903, 11.724, 4.414], [4.954, 13.847, 10.675], [9.074, 1.663, 4.07], [7.672, 6.719, 2.995], [7.001, 5.137, 13.048], [2.177, 1.852, 2.479], [6.072, 3.106, 5.825], [2.637, 6.227, 8.897], [8.949, 5.087, 6.006], [13.619, 6.02, 6.585], [5.528, 0.762, 3.148], [10.806, 0.919, 9.672]]}}, "structure_relaxed_by_dft": {"cubic_cell_side_angstrom": 14.461, "positions_angstrom": {"As": [[10.487, 4.865, 9.678], [2.551, 7.547, 5.222], [13.984, 0.174, 1.065], [8.176, 10.338, 2.632], [8.325, 9.326, 10.646], [7.498, 9.395, 13.036], [2.402, 9.002, 3.282], [8.406, 12.758, 2.613], [4.904, 11.593, 11.041], [6.447, 13.804, 1.477], [4.009, 10.449, 14.369], [3.228, 2.432, 8.543], [7.329, 1.905, 9.405], [4.831, 6.481, 7.932], [8.065, 2.859, 2.7], [11.629, 10.002, 12.503], [10.363, 0.549, 0.199], [4.382, 6.228, 4.207], [6.05, 11.433, 13.253], [10.102, 4.253, 2.108], [5.23, 8.1, 11.379]], "Ge": [[7.174, 14.011, 10.089], [4.571, 4.771, 6.147], [12.236, 7.793, 6.125], [10.432, 8.241, 11.317], [1.49, 3.057, 0.626], [12.761, 11.281, 10.77], [13.063, 0.296, 8.614], [8.046, 1.116, 0.848], [2.728, 10.929, 4.709], [4.02, 8.131, 13.527], [10.496, 3.87, 7.411], [9.164, 11.586, 10.078], [1.659, 5.54, 0.9], [9.749, 5.762, 4.03], [5.377, 5.664, 11.374], [5.475, 1.719, 7.757]], "Sb": [[4.21, 4.849, 1.664], [12.872, 3.209, 6.242], [14.147, 10.214, 2.962], [2.545, 11.647, 12.425], [1.733, 6.971, 12.789], [2.077, 13.651, 1.384], [7.459, 13.89, 4.839], [6.465, 7.86, 4.752], [8.495, 3.116, 12.028], [10.191, 6.323, 13.16], [5.502, 9.651, 2.645], [12.243, 3.201, 10.702], [11.56, 0.645, 2.675], [2.48, 0.168, 7.303], [2.913, 4.548, 11.625], [12.11, 7.027, 9.616], [9.427, 1.393, 7.792], [11.56, 11.808, 5.382], [9.329, 10.574, 0.148], [0.831, 5.577, 4.558], [0.555, 11.735, 7.851], [10.718, 8.149, 0.876], [2.808, 8.378, 10.233], [13.319, 8.407, 13.862], [12.795, 12.583, 14.235]], "Se": [[2.929, 14.035, 13.437], [8.676, 13.201, 11.785], [6.931, 1.479, 13.241], [7.669, 12.396, 8.406], [4.979, 13.957, 7.005], [1.765, 13.425, 9.475], [13.626, 13.249, 11.841], [12.143, 3.206, 2.862], [13.471, 9.798, 5.783], [0.021, 10.004, 9.738], [12.332, 0.638, 6.265], [5.364, 6.983, 0.708], [14.269, 1.846, 13.86], [12.786, 6.009, 12.754], [0.391, 11.032, 0.395], [3.616, 3.204, 13.816], [2.554, 3.535, 6.471], [9.303, 10.902, 5.703], [2.838, 10.742, 7.095], [10.643, 8.179, 7.784], [11.843, 11.717, 2.746], [10.604, 2.776, 13.717], [6.264, 5.044, 9.234], [13.982, 2.872, 8.679], [14.431, 6.545, 2.315], [11.427, 7.485, 3.957], [0.823, 12.313, 4.17], [11.303, 11.915, 8.984], [4.97, 11.674, 4.238], [4.973, 13.991, 10.883], [9.25, 1.47, 4.267], [7.843, 6.686, 2.907], [7.092, 5.19, 12.968], [2.353, 1.666, 2.364], [6.235, 3.094, 5.958], [2.647, 6.129, 8.911], [8.944, 5.221, 6.186], [13.887, 6.203, 6.799], [5.68, 0.656, 3.383], [10.896, 1.021, 9.973]]}}, "run_times": ["melt and quench on a learned NEP in LAMMPS, and an anneal on PET-MAD-S 1.6, 6 runs (98 to 102 atoms): 997 to 2,104 s each on 4 vCPUs (AMD EPYC).", "r²SCAN+rVV10 relaxation in VASP, 6 runs (98 to 102 atoms): 772 to 1,161 s each on 16 vCPUs (AMD EPYC, Intel Xeon).", "r²SCAN response to a field in VASP, with no result: 102 s on 16 vCPUs (AMD EPYC).", "r²SCAN+rVV10 elastic constants in VASP, 6 runs (98 to 102 atoms): 649 to 1,489 s each on 16 vCPUs (AMD EPYC, Intel Xeon).", "HSE06 levels in VASP, 4 runs (98 to 102 atoms): 158 to 280 s each on 16 vCPUs (AMD EPYC, Intel Xeon).", "r²SCAN optical spectrum in VASP, 4 runs (98 to 102 atoms): 364 to 783 s each on 16 vCPUs (AMD EPYC, Intel Xeon).", "r²SCAN response to a field in VASP, 3 runs (98 to 102 atoms): 1,506 to 2,687 s each on 16 vCPUs (AMD EPYC).", "r²SCAN+rVV10 force constants in VASP, 3 runs (98 to 102 atoms): 504 to 578 s each on 16 vCPUs (AMD EPYC, Intel Xeon)."]}